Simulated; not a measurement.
{"formula": "Rb2CeAcS4", "space_group": "P2/m", "property": "Bader charges", "method": {"name": "r²SCAN+rVV10, with Bader's analysis of the density", "program": "our DFT code", "known_error": "In our tests on over 100 crystals, our DFT code's and VASP's mean charges of an element differed by 0.01 e in the median, and by about 0.3 e at most, in perchlorates, where our DFT code's match a calculation with all the electrons."}, "notes": ["A Bader charge is not an oxidation state: in a salt it's usually smaller, and in an alloy it also counts how the atoms share the space.", "Our own script averages the atoms' charges, and gives any maximum of the density on a bond between two like atoms of a non-metal or metalloid to those atoms.", "The values leave out spin–orbit coupling.", "The remaining notes are on the crystal's structure and ground state.", "r²SCAN leaves the 4f electron of trivalent Ce at the Fermi level, which can make an insulator a metal. A partly filled 4f shell has several states in r²SCAN, and a calculation can end in one that is up to 0.1 eV per atom above the lowest.", "r²SCAN+rVV10 can choose the wrong magnetic order, or give one to a crystal that really has none."], "caution": "The crystal's structure or ground state is in some doubt; see the notes after the results.", "values": {"mean_charges_e": {"Rb": 0.8, "Ce": 1.9, "Ac": 2.06, "S": -1.39}, "mean_basin_volumes_Å3": {"Rb": 28.8, "Ce": 21.1, "Ac": 25.0, "S": 36.2}}, "structure": {"cell": {"a": 7.52, "b": 4.341, "c": 8.014, "beta": 108.22}, "sites": [["Rb", "1a", 0, 0, 0], ["Rb", "1e", 0.5, 0.5, 0], ["Ce", "1f", 0, 0.5, 0.5], ["Ac", "1g", 0.5, 0, 0.5], ["S", "2m", 0.2248, 0, 0.7006], ["S", "2n", 0.2556, 0.5, 0.2948]], "relaxed_in": "r²SCAN+rVV10", "starting_structure": "a calculated one from the Alexandria database"}, "ground_state": {"method": "r²SCAN+rVV10", "program": "our DFT code", "energy_above_hull_meV_per_atom": 7, "magnetic_order": "ferromagnetic", "kind_of_order_is_decided_in_this_method": false}, "notes_on_the_results": {"notes": ["The remaining notes are on the crystal's structure and ground state.", "The magnetic order is undecided, since the lowest states are too close to rank with confidence.", "The gap depends on the order: in r²SCAN+rVV10 and on the same k-points, another state, with opposed spins and no net moment, has a gap that is 0.10 eV wider.", "Beside the open 4f shell of trivalent Ce, the gap in r²SCAN+rVV10 usually opens at the 4f levels, and one of this size was typically a third of HSE06's in our tests."]}, "run_times": {"this_property": ["Our DFT code, r²SCAN+rVV10 single point with Bader charges (8 atoms, 168 k-points, spin-polarised): 68 s on 16 vCPUs (Intel Xeon)."]}}